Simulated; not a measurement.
{"formula": "ZnInGaSe2S2", "space_group": "P1", "property": "effective masses", "method": {"name": "r²SCAN without spin–orbit coupling or phonons, as the bare bands' conductivity masses, averaged over each edge's carriers at 300 K", "program": "The DFT code and BoltzTraP2 26.3.1", "known_error": "In our tests against HSE06 with spin–orbit coupling, r²SCAN's mean masses were 8% off for the electrons of 12 semiconductors and 13% off for the holes of nine, which were mostly too light."}, "notes": ["A carrier's mass is the harmonic mean over directions.", "The distance to the next band is the least at one k-point, among the states within 0.1 eV of the edge.", "Spin–orbit coupling on its heavy atoms can change the masses markedly.", "The remaining notes are on the crystal's structure and ground state.", "The gap in r²SCAN is typically 20 to 30% too narrow, by our tests."], "values": {"electron_mass_mₑ": 0.21, "electron_masses_by_direction_mₑ": {"at 22° from b": 0.19, "at 16° from a": 0.2, "at 15° from the normal to the ab plane": 0.26}, "electron_density_of_states_mass_mₑ": 0.2, "effective_density_of_conduction_states_at_300_K_per_cm3": 2.3e+18, "conduction_bottom_at": "Γ", "distance_to_the_next_conduction_band_eV": 1.42, "hole_mass_mₑ": 0.9, "hole_masses_by_direction_mₑ": {"at 18° from c": 0.38, "at 18° from a": 1.7, "at 20° from the normal to the ac plane": 5.9}, "hole_density_of_states_mass_mₑ": 2.4, "effective_density_of_valence_states_at_300_K_per_cm3": 9.6e+19, "valence_top_at": "Γ", "distance_to_the_next_valence_band_eV": 0.03}, "structure": {"cell": {"a": 5.621, "b": 5.655, "c": 6.658, "alpha": 114.23, "beta": 114.99, "gamma": 89.98}, "sites": [["Zn", "1a", 0, 0, 0], ["In", "1a", 0.5017, 0.485, 0.0029], ["Ga", "1a", 0.7406, 0.2396, 0.5015], ["Se", "1a", 0.105, 0.6188, 0.7211], ["Se", "1a", 0.9079, 0.8836, 0.2812], ["S", "1a", 0.3746, 0.3548, 0.2643], ["S", "1a", 0.6311, 0.1052, 0.7382]], "relaxed_in": "r²SCAN", "starting_structure": "a calculated one from the Open Quantum Materials Database"}, "ground_state": {"method": "r²SCAN", "program": "dft", "energy_above_hull_meV_per_atom": 18, "magnetic_order": "none"}, "run_times": {"this_property": ["r²SCAN single point with band energies, 5 runs (7 atoms, 4×4×4 k-mesh): from 7 s (bands at 170 k-points) to 12 s (bands at 298 k-points) on 16 vCPUs (AMD EPYC), summing to 50 s.", "BoltzTraP2, band interpolation and Boltzmann transport (7 atoms, 4 bands, 705 irreducible k-points): 12 s on 4 vCPUs (AMD EPYC).", "Together these used 14 vCPU-minutes."]}}